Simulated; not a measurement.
{"material": "amorphous Nb₀.₇Ba₀.₃O₂.₀₅ on Ge", "family": "amorphous insulators on silicon, germanium and other cubic channels", "design": {"channel": "Ge", "host": "Nb", "guest": "Ba", "share": 0.3, "nitrogen": 0}, "what": "one periodic stack of amorphous Nb₀.₇Ba₀.₃O₂.₀₅ and Ge(001), with two interfaces", "formula": "Ba12Nb28Ge88O98", "method": "A stack is periodic, with two abrupt interfaces on Ge(001), and has no native oxide, interlayer, hydrogen or fixed charge. The insulator has just enough extra anions to take the electrons of the faces' cut bonds. The insulator was melted and quenched between the faces by the learned potential PET-MAD, with every mass set to 25 u, under restraints that keep the channel whole, its back bonds free of anions, the anions apart and the film unpolarised. Then r²SCAN relaxed it for up to about eight steps at one k-point, with the channel's inner planes held, and lined up the two sides by the potentials at their atoms. The insulator's edges are medians over 6 cells of the glass alone, which PET-MAD quenched and r²SCAN relaxed. They are from PBE0 with 1/ε∞ of exact exchange, in one snapshot of PET-MAD's zero-point and 300 K vibrations. The channel's edges are HSE06's at r²SCAN's lattice, with the valence edge raised as spin–orbit coupling raises r²SCAN's. The code is our DFT code, but for the channel's lattice and spin–orbit shift and the glass's ε∞, which are VASP's.", "check_against_measurements": {"summary": "This method failed its check, against internal photoemission from one group on 12 channels and photoemission from seven groups on silicon. Between channels, a change in the insulator's conduction edge over the channel's valence edge was 0.68 eV off (root mean square), where 0.5 was allowed and predicting no change gives 0.70. A change of insulator was 0.69 eV off for electrons, against 0.64, and 0.87 for holes, against 0.92. Without silica, both were about twice as far off as predicting no change. Against internal photoemission, the conduction edges of insulators other than silica lay 0.5 eV too low on silicon, on average, and 0.5 eV too high on germanium. Barriers for holes were 0.7 eV too high on average, and Al₂O₃'s and HfO₂'s on silicon 0.9 to 2.3 eV too high. Nine of the alloy channels weren't compared, SiGe among them. The channel's gap, which the barrier for electrons subtracts, is unchecked, as are the density, the permittivity and the bonds.", "properties": {}}, "caveats": ["The potential feels no long-range field, and it sets where the ions near the interface end up, and so the interface's dipole. Melting eight pairs again in r²SCAN moved their mean barriers by up to 0.7 eV, and the standard errors leave that out.", "A stack has a gap if r²SCAN gives it over 0.3 eV at its one k-point. The others are averaged in, and the mean is unsound if they are the majority.", "By our own rule, a cell is partly crystallised if its cations' strongest Bragg peak is over half a perfect crystal's. Glassy ones have 0.15 to 0.4 of it, and some lie between.", "The hybrid's gaps of these glasses can miss those of real films by about 2 eV either way. Silica's is 9.9 eV against a measured 8.9 (Afanas'ev and Stesmans, 2000)."], "this_stack": {"electron_barrier_ev": 2.012, "hole_barrier_ev": 3.035, "r2scan_gap_at_one_k_point_ev": 0.658}, "mean_of_all_stacks": {"electron_barrier_ev": 1.734, "hole_barrier_ev": 3.314, "percent_with_a_gap": 100.0}, "partly_crystallised": false, "strongest_bragg_peak_of_the_cations": 0.189, "mean_atom_of_the_channel_faces": {"bonds_to_insulator_anions": 2.062, "bonds_to_insulator_cations": 0.0, "bonds_along_the_face": 0.0, "share_with_under_four_bonds": 0.062}, "largest_force_left_ev_angstrom": 0.319, "quench_ps": 14.1, "structure_from_learned_potential": {"lattice_angstrom": [[11.361, 0.0, 0.0], [0.0, 11.361, 0.0], [0.0, 0.0, 37.546]], "sites_fractional": [["Ge", 0.9665, 0.9701, 0.3725], ["Ge", 0.2671, 0.2676, 0.3743], ["Ge", 0.9705, 0.4903, 0.3765], ["Ge", 0.2979, 0.7736, 0.3855], ["Ge", 0.4963, 0.9993, 0.3835], ["Ge", 0.7585, 0.2916, 0.3956], ["Ge", 0.4782, 0.4812, 0.379], ["Ge", 0.7661, 0.7579, 0.3756], ["Ge", 0.1174, 0.3776, 0.3409], ["Ge", 0.3816, 0.122, 0.3409], ["Ge", 0.1377, 0.8699, 0.346], ["Ge", 0.3795, 0.6292, 0.3411], ["Ge", 0.6329, 0.3746, 0.3436], ["Ge", 0.8593, 0.1396, 0.3464], ["Ge", 0.6253, 0.8814, 0.3429], ["Ge", 0.8738, 0.6282, 0.3361], ["Ge", 0.9964, 0.246, 0.3045], ["Ge", 0.2503, 0.0001, 0.3045], ["Ge", 0.0091, 0.7529, 0.3035], ["Ge", 0.2477, 0.5039, 0.3039], ["Ge", 0.5051, 0.2515, 0.3041], ["Ge", 0.7502, 0.0041, 0.3047], ["Ge", 0.5042, 0.7535, 0.3038], ["Ge", 0.7471, 0.499, 0.3023], ["Ge", 0.125, 0.125, 0.2648], ["Ge", 0.375, 0.375, 0.2648], ["Ge", 0.125, 0.625, 0.2648], ["Ge", 0.375, 0.875, 0.2648], ["Ge", 0.625, 0.125, 0.2648], ["Ge", 0.875, 0.375, 0.2648], ["Ge", 0.625, 0.625, 0.2648], ["Ge", 0.875, 0.875, 0.2648], ["Ge", 0.0, 0.0, 0.2269], ["Ge", 0.25, 0.25, 0.2269], ["Ge", 0.0, 0.5, 0.2269], ["Ge", 0.25, 0.75, 0.2269], ["Ge", 0.5, 0.0, 0.2269], ["Ge", 0.75, 0.25, 0.2269], ["Ge", 0.5, 0.5, 0.2269], ["Ge", 0.75, 0.75, 0.2269], ["Ge", 0.125, 0.375, 0.1891], ["Ge", 0.375, 0.125, 0.1891], ["Ge", 0.125, 0.875, 0.1891], ["Ge", 0.375, 0.625, 0.1891], ["Ge", 0.625, 0.375, 0.1891], ["Ge", 0.875, 0.125, 0.1891], ["Ge", 0.625, 0.875, 0.1891], ["Ge", 0.875, 0.625, 0.1891], ["Ge", 0.0, 0.25, 0.1513], ["Ge", 0.25, 0.0, 0.1513], ["Ge", 0.0, 0.75, 0.1513], ["Ge", 0.25, 0.5, 0.1513], ["Ge", 0.5, 0.25, 0.1513], ["Ge", 0.75, 0.0, 0.1513], ["Ge", 0.5, 0.75, 0.1513], ["Ge", 0.75, 0.5, 0.1513], ["Ge", 0.125, 0.125, 0.1135], ["Ge", 0.375, 0.375, 0.1135], ["Ge", 0.125, 0.625, 0.1135], ["Ge", 0.375, 0.875, 0.1135], ["Ge", 0.625, 0.125, 0.1135], ["Ge", 0.875, 0.375, 0.1135], ["Ge", 0.625, 0.625, 0.1135], ["Ge", 0.875, 0.875, 0.1135], ["Ge", 0.9974, 0.0031, 0.0744], ["Ge", 0.2488, 0.2509, 0.074], ["Ge", 0.9984, 0.505, 0.0738], ["Ge", 0.2492, 0.7515, 0.0747], ["Ge", 0.4998, 0.004, 0.0738], ["Ge", 0.7461, 0.2499, 0.0764], ["Ge", 0.4977, 0.5067, 0.0755], ["Ge", 0.7434, 0.758, 0.0721], ["Ge", 0.1309, 0.3831, 0.0363], ["Ge", 0.3795, 0.1328, 0.0353], ["Ge", 0.1266, 0.8808, 0.037], ["Ge", 0.3767, 0.6311, 0.0359], ["Ge", 0.6245, 0.3806, 0.0403], ["Ge", 0.8707, 0.131, 0.0378], ["Ge", 0.6227, 0.8917, 0.0317], ["Ge", 0.8762, 0.6378, 0.0349], ["Ge", 0.9806, 0.2746, 0.0027], ["Ge", 0.268, 0.9888, 0.9994], ["Ge", 0.028, 0.7383, 0.9973], ["Ge", 0.249, 0.5143, 0.9964], ["Ge", 0.4787, 0.2915, 0.9999], ["Ge", 0.7619, 0.0141, 0.9926], ["Ge", 0.4748, 0.7766, 0.9963], ["Ge", 0.7725, 0.4789, 0.0025], ["O", 0.9207, 0.2107, 0.8811], ["Nb", 0.6214, 0.2041, 0.4562], ["O", 0.2676, 0.6985, 0.4262], ["Nb", 0.1576, 0.6943, 0.7294], ["O", 0.8791, 0.3949, 0.4032], ["Ba", 0.4417, 0.1217, 0.8731], ["O", 0.9768, 0.4087, 0.6148], ["Nb", 0.7554, 0.0529, 0.537], ["O", 0.3314, 0.0858, 0.5832], ["O", 0.9497, 0.0009, 0.9206], ["O", 0.3203, 0.2224, 0.9257], ["Ba", 0.515, 0.0043, 0.6297], ["Nb", 0.876, 0.3282, 0.58], ["O", 0.3195, 0.1208, 0.6552], ["Nb", 0.3538, 0.5821, 0.4564], ["Nb", 0.6355, 0.3903, 0.9288], ["Ba", 0.1731, 0.8761, 0.9029], ["O", 0.3477, 0.5564, 0.8207], ["O", 0.3567, 0.8713, 0.9825], ["Nb", 0.8652, 0.0806, 0.6583], ["O", 0.2806, 0.4001, 0.7744], ["O", 0.6957, 0.134, 0.6607], ["O", 0.1882, 0.6742, 0.6039], ["O", 0.2214, 0.2184, 0.4176], ["Nb", 0.6709, 0.2819, 0.6348], ["Nb", 0.2458, 0.3853, 0.8242], ["O", 0.3621, 0.4135, 0.4679], ["Nb", 0.3074, 0.2614, 0.4603], ["Ba", 0.0307, 0.3658, 0.7485], ["O", 0.6847, 0.0821, 0.4938], ["O", 0.9317, 0.0184, 0.4693], ["O", 0.7741, 0.8021, 0.4667], ["Nb", 0.0523, 0.6137, 0.4581], ["O", 0.8461, 0.9601, 0.6314], ["O", 0.0366, 0.1259, 0.6526], ["O", 0.8148, 0.7682, 0.7232], ["O", 0.6907, 0.5031, 0.9624], ["O", 0.9421, 0.8217, 0.8756], ["O", 0.0256, 0.1861, 0.9668], ["O", 0.1778, 0.7514, 0.6811], ["Nb", 0.8977, 0.8736, 0.4852], ["O", 0.3787, 0.8231, 0.6332], ["Nb", 0.8726, 0.8595, 0.9268], ["O", 0.634, 0.0512, 0.568], ["O", 0.853, 0.1837, 0.5467], ["O", 0.8512, 0.9137, 0.7844], ["O", 0.6061, 0.7375, 0.8756], ["O", 0.8323, 0.8832, 0.9776], ["Nb", 0.2197, 0.104, 0.6179], ["Ba", 0.1438, 0.485, 0.5737], ["O", 0.7486, 0.2936, 0.9136], ["O", 0.4423, 0.1773, 0.4723], ["O", 0.8509, 0.2179, 0.621], ["O", 0.7386, 0.9319, 0.9084], ["Ba", 0.7616, 0.3254, 0.8373], ["O", 0.1035, 0.4915, 0.8159], ["O", 0.6646, 0.1304, 0.8754], ["O", 0.6251, 0.3369, 0.4218], ["Ba", 0.3846, 0.3275, 0.6811], ["O", 0.7498, 0.104, 0.9544], ["O", 0.0188, 0.7712, 0.9508], ["O", 0.5613, 0.0836, 0.4166], ["O", 0.0623, 0.8396, 0.738], ["O", 0.8801, 0.0159, 0.7067], ["O", 0.8149, 0.6886, 0.9178], ["O", 0.3916, 0.8912, 0.3999], ["Nb", 0.4663, 0.3107, 0.777], ["O", 0.4221, 0.9142, 0.9018], ["O", 0.2636, 0.5336, 0.9481], ["O", 0.6241, 0.3832, 0.6674], ["O", 0.4279, 0.2238, 0.739], ["Nb", 0.1521, 0.1766, 0.9322], ["O", 0.888, 0.3882, 0.9838], ["O", 0.3041, 0.5996, 0.7225], ["O", 0.9411, 0.2172, 0.806], ["Ba", 0.6954, 0.6337, 0.7644], ["O", 0.368, 0.3745, 0.3914], ["O", 0.2117, 0.0378, 0.958], ["O", 0.5738, 0.2773, 0.9628], ["O", 0.0468, 0.5798, 0.4084], ["O", 0.7159, 0.6555, 0.4049], ["Nb", 0.4737, 0.7649, 0.9044], ["O", 0.7861, 0.6828, 0.8293], ["Nb", 0.3773, 0.5872, 0.7682], ["Nb", 0.3139, 0.3961, 0.922], ["Ba", 0.4771, 0.2103, 0.546], ["Ba", 0.6811, 0.5729, 0.4622], ["O", 0.1897, 0.5583, 0.4796], ["Nb", 0.2234, 0.7959, 0.6338], ["Nb", 0.0333, 0.2992, 0.6536], ["O", 0.1575, 0.2564, 0.6076], ["O", 0.785, 0.1975, 0.4342], ["Nb", 0.7448, 0.6379, 0.8757], ["O", 0.8769, 0.501, 0.7897], ["O", 0.482, 0.7023, 0.7701], ["O", 0.4453, 0.6464, 0.4877], ["O", 0.2258, 0.6897, 0.7798], ["O", 0.0005, 0.7388, 0.8081], ["O", 0.8955, 0.5272, 0.866], ["O", 0.1571, 0.9419, 0.6186], ["Nb", 0.7922, 0.1028, 0.9032], ["O", 0.1381, 0.111, 0.8878], ["O", 0.1488, 0.2553, 0.8312], ["Nb", 0.0115, 0.147, 0.8432], ["O", 0.9335, 0.528, 0.4743], ["O", 0.1414, 0.3436, 0.9302], ["O", 0.9576, 0.3944, 0.5428], ["O", 0.9208, 0.2987, 0.688], ["O", 0.5306, 0.2397, 0.6147], ["O", 0.4769, 0.3964, 0.9094], ["Nb", 0.9043, 0.8865, 0.7376], ["Nb", 0.9369, 0.8904, 0.8301], ["O", 0.4775, 0.5571, 0.4208], ["O", 0.2707, 0.8404, 0.8395], ["O", 0.8424, 0.9103, 0.5334], ["O", 0.0499, 0.5846, 0.7292], ["O", 0.3662, 0.3822, 0.9817], ["O", 0.6665, 0.4961, 0.8839], ["O", 0.1127, 0.6068, 0.9939], ["O", 0.1539, 0.3579, 0.6798], ["O", 0.0681, 0.9874, 0.8265], ["O", 0.1995, 0.2429, 0.4941], ["O", 0.6098, 0.2668, 0.7919], ["O", 0.1203, 0.6601, 0.8666], ["O", 0.5094, 0.723, 0.953], ["O", 0.3519, 0.6835, 0.8851], ["Ba", 0.0234, 0.541, 0.9243], ["O", 0.5037, 0.4689, 0.7599], ["Nb", 0.963, 0.583, 0.8227], ["O", 0.725, 0.3789, 0.5891], ["Nb", 0.2411, 0.6888, 0.8356], ["O", 0.8649, 0.0277, 0.8514], ["O", 0.03, 0.7684, 0.4757], ["O", 0.3882, 0.2842, 0.8239], ["Ba", 0.9568, 0.255, 0.4819], ["O", 0.6297, 0.3071, 0.4926], ["O", 0.2658, 0.427, 0.8755], ["O", 0.8789, 0.8611, 0.3929]]}, "structure_after_r2scan": {"lattice_angstrom": [[11.361, 0.0, 0.0], [0.0, 11.361, 0.0], [0.0, 0.0, 37.546]], "sites_fractional": [["Ge", 0.9544, 0.9661, 0.3671], ["Ge", 0.2586, 0.2725, 0.3752], ["Ge", 0.9672, 0.4863, 0.3755], ["Ge", 0.2894, 0.7763, 0.383], ["Ge", 0.4871, 0.0015, 0.3824], ["Ge", 0.7461, 0.3004, 0.3943], ["Ge", 0.4693, 0.4848, 0.3784], ["Ge", 0.76, 0.7539, 0.3746], ["Ge", 0.1117, 0.3753, 0.3399], ["Ge", 0.3742, 0.1269, 0.3415], ["Ge", 0.1339, 0.873, 0.3448], ["Ge", 0.3732, 0.6304, 0.3403], ["Ge", 0.6262, 0.381, 0.3438], ["Ge", 0.8516, 0.1398, 0.3447], ["Ge", 0.6202, 0.8818, 0.3436], ["Ge", 0.8725, 0.6286, 0.336], ["Ge", 0.9938, 0.2416, 0.3031], ["Ge", 0.2493, 0.0013, 0.3036], ["Ge", 0.0074, 0.7519, 0.3026], ["Ge", 0.2451, 0.5018, 0.3033], ["Ge", 0.503, 0.252, 0.3041], ["Ge", 0.7475, 0.9991, 0.3037], ["Ge", 0.5026, 0.7527, 0.3033], ["Ge", 0.7468, 0.499, 0.3018], ["Ge", 0.125, 0.125, 0.2648], ["Ge", 0.375, 0.375, 0.2648], ["Ge", 0.125, 0.625, 0.2648], ["Ge", 0.375, 0.875, 0.2648], ["Ge", 0.625, 0.125, 0.2648], ["Ge", 0.875, 0.375, 0.2648], ["Ge", 0.625, 0.625, 0.2648], ["Ge", 0.875, 0.875, 0.2648], ["Ge", 0.0, 0.0, 0.2269], ["Ge", 0.25, 0.25, 0.2269], ["Ge", 0.0, 0.5, 0.2269], ["Ge", 0.25, 0.75, 0.2269], ["Ge", 0.5, 0.0, 0.2269], ["Ge", 0.75, 0.25, 0.2269], ["Ge", 0.5, 0.5, 0.2269], ["Ge", 0.75, 0.75, 0.2269], ["Ge", 0.125, 0.375, 0.1891], ["Ge", 0.375, 0.125, 0.1891], ["Ge", 0.125, 0.875, 0.1891], ["Ge", 0.375, 0.625, 0.1891], ["Ge", 0.625, 0.375, 0.1891], ["Ge", 0.875, 0.125, 0.1891], ["Ge", 0.625, 0.875, 0.1891], ["Ge", 0.875, 0.625, 0.1891], ["Ge", 0.0, 0.25, 0.1513], ["Ge", 0.25, 0.0, 0.1513], ["Ge", 0.0, 0.75, 0.1513], ["Ge", 0.25, 0.5, 0.1513], ["Ge", 0.5, 0.25, 0.1513], ["Ge", 0.75, 0.0, 0.1513], ["Ge", 0.5, 0.75, 0.1513], ["Ge", 0.75, 0.5, 0.1513], ["Ge", 0.125, 0.125, 0.1135], ["Ge", 0.375, 0.375, 0.1135], ["Ge", 0.125, 0.625, 0.1135], ["Ge", 0.375, 0.875, 0.1135], ["Ge", 0.625, 0.125, 0.1135], ["Ge", 0.875, 0.375, 0.1135], ["Ge", 0.625, 0.625, 0.1135], ["Ge", 0.875, 0.875, 0.1135], ["Ge", 0.9994, 0.0001, 0.0752], ["Ge", 0.2497, 0.2485, 0.0745], ["Ge", 0.9999, 0.5013, 0.0739], ["Ge", 0.2517, 0.7479, 0.0751], ["Ge", 0.5005, 0.0032, 0.0749], ["Ge", 0.7484, 0.2465, 0.0769], ["Ge", 0.4998, 0.5046, 0.076], ["Ge", 0.7466, 0.7544, 0.0732], ["Ge", 0.1305, 0.376, 0.0361], ["Ge", 0.3776, 0.1267, 0.0357], ["Ge", 0.1251, 0.8734, 0.0378], ["Ge", 0.3793, 0.6265, 0.0358], ["Ge", 0.6243, 0.375, 0.0412], ["Ge", 0.8717, 0.125, 0.0381], ["Ge", 0.6255, 0.8886, 0.0345], ["Ge", 0.8735, 0.6299, 0.0349], ["Ge", 0.9801, 0.2666, 0.0027], ["Ge", 0.268, 0.978, 0.0012], ["Ge", 0.0289, 0.7266, 0.9994], ["Ge", 0.2511, 0.5062, 0.9977], ["Ge", 0.4818, 0.2811, 0.0017], ["Ge", 0.7665, 0.0002, 0.995], ["Ge", 0.4817, 0.7772, 0.9998], ["Ge", 0.7696, 0.4708, 0.0027], ["O", 0.9126, 0.177, 0.8782], ["Nb", 0.6083, 0.2093, 0.4543], ["O", 0.2544, 0.7044, 0.4241], ["Nb", 0.1604, 0.6514, 0.7197], ["O", 0.876, 0.391, 0.4026], ["Ba", 0.4371, 0.122, 0.8753], ["O", 0.0016, 0.3648, 0.609], ["Nb", 0.763, 0.0387, 0.5282], ["O", 0.3572, 0.0471, 0.5805], ["O", 0.9459, 0.9906, 0.9208], ["O", 0.3182, 0.2048, 0.9314], ["Ba", 0.5538, 0.9658, 0.6265], ["Nb", 0.8799, 0.3028, 0.5768], ["O", 0.346, 0.0709, 0.6535], ["Nb", 0.3498, 0.599, 0.4553], ["Nb", 0.6355, 0.3692, 0.9299], ["Ba", 0.1985, 0.8437, 0.904], ["O", 0.3217, 0.5478, 0.8194], ["O", 0.362, 0.8662, 0.9838], ["Nb", 0.8688, 0.0595, 0.6582], ["O", 0.2781, 0.3829, 0.775], ["O", 0.7076, 0.1248, 0.6632], ["O", 0.22, 0.6364, 0.5946], ["O", 0.2074, 0.234, 0.4196], ["Nb", 0.6801, 0.2626, 0.633], ["Nb", 0.2439, 0.3725, 0.8251], ["O", 0.359, 0.432, 0.4681], ["Nb", 0.2965, 0.2827, 0.4611], ["Ba", 0.0326, 0.3298, 0.7429], ["O", 0.6579, 0.0848, 0.4923], ["O", 0.8849, 0.0281, 0.4758], ["O", 0.7546, 0.798, 0.4617], ["Nb", 0.0529, 0.6199, 0.4552], ["O", 0.8219, 0.9355, 0.6351], ["O", 0.0416, 0.0863, 0.6466], ["O", 0.8024, 0.752, 0.7192], ["O", 0.688, 0.4881, 0.9622], ["O", 0.9591, 0.8019, 0.8801], ["O", 0.0186, 0.1792, 0.9656], ["O", 0.1969, 0.7065, 0.6724], ["Nb", 0.8806, 0.8668, 0.479], ["O", 0.4056, 0.7863, 0.6276], ["Nb", 0.8827, 0.8455, 0.9292], ["O", 0.6554, 0.0293, 0.5635], ["O", 0.8575, 0.1682, 0.5416], ["O", 0.866, 0.8679, 0.7823], ["O", 0.6145, 0.7205, 0.8746], ["O", 0.8473, 0.8749, 0.9804], ["Nb", 0.2484, 0.0604, 0.6157], ["Ba", 0.1515, 0.4568, 0.5606], ["O", 0.7492, 0.2722, 0.9143], ["O", 0.4281, 0.1931, 0.4715], ["O", 0.8527, 0.1862, 0.6157], ["O", 0.7374, 0.9076, 0.9135], ["Ba", 0.7597, 0.2979, 0.8378], ["O", 0.091, 0.4702, 0.8151], ["O", 0.6604, 0.1074, 0.8769], ["O", 0.6161, 0.3463, 0.4218], ["Ba", 0.3929, 0.2904, 0.6758], ["O", 0.7456, 0.0871, 0.9563], ["O", 0.0214, 0.756, 0.9526], ["O", 0.5445, 0.0874, 0.4167], ["O", 0.0573, 0.7914, 0.7286], ["O", 0.893, 0.9964, 0.7065], ["O", 0.816, 0.6698, 0.9198], ["O", 0.3845, 0.8908, 0.398], ["Nb", 0.4653, 0.2924, 0.7776], ["O", 0.4355, 0.9193, 0.9029], ["O", 0.2625, 0.5181, 0.9493], ["O", 0.6244, 0.3644, 0.6642], ["O", 0.4308, 0.214, 0.7376], ["Nb", 0.1504, 0.1579, 0.9333], ["O", 0.8874, 0.3817, 0.9849], ["O", 0.3109, 0.5566, 0.7189], ["O", 0.9398, 0.187, 0.8048], ["Ba", 0.6864, 0.6451, 0.7679], ["O", 0.3615, 0.3781, 0.3926], ["O", 0.2037, 0.0209, 0.9601], ["O", 0.5806, 0.2609, 0.9658], ["O", 0.0529, 0.5656, 0.4075], ["O", 0.7157, 0.6458, 0.403], ["Nb", 0.5005, 0.7751, 0.9097], ["O", 0.8112, 0.6895, 0.8328], ["Nb", 0.3696, 0.5651, 0.7664], ["Nb", 0.3137, 0.378, 0.9246], ["Ba", 0.491, 0.1779, 0.5431], ["Ba", 0.6697, 0.5723, 0.4613], ["O", 0.1876, 0.5757, 0.4805], ["Nb", 0.2514, 0.7545, 0.6262], ["Nb", 0.053, 0.2577, 0.6487], ["O", 0.1911, 0.2174, 0.6097], ["O", 0.7701, 0.1983, 0.4306], ["Nb", 0.748, 0.6224, 0.8782], ["O", 0.8588, 0.4916, 0.7881], ["O", 0.468, 0.6866, 0.7669], ["O", 0.4438, 0.6663, 0.4854], ["O", 0.2163, 0.6644, 0.7698], ["O", 0.0294, 0.7107, 0.8114], ["O", 0.8907, 0.5051, 0.8651], ["O", 0.1801, 0.9008, 0.614], ["Nb", 0.785, 0.0805, 0.9055], ["O", 0.1415, 0.0942, 0.8886], ["O", 0.1425, 0.2418, 0.8325], ["Nb", 0.0176, 0.1254, 0.842], ["O", 0.9353, 0.5374, 0.4737], ["O", 0.1435, 0.3285, 0.9299], ["O", 0.9516, 0.3802, 0.5393], ["O", 0.9305, 0.2552, 0.6811], ["O", 0.5446, 0.2086, 0.6125], ["O", 0.4787, 0.3633, 0.9099], ["Nb", 0.9079, 0.8563, 0.7339], ["Nb", 0.9221, 0.8609, 0.834], ["O", 0.4699, 0.567, 0.4193], ["O", 0.2662, 0.8097, 0.8378], ["O", 0.8339, 0.8835, 0.528], ["O", 0.0535, 0.5395, 0.7191], ["O", 0.3724, 0.3736, 0.9825], ["O", 0.6688, 0.4812, 0.886], ["O", 0.1147, 0.5966, 0.9953], ["O", 0.162, 0.3108, 0.6802], ["O", 0.0553, 0.9653, 0.8275], ["O", 0.1907, 0.2724, 0.4964], ["O", 0.6012, 0.2352, 0.7947], ["O", 0.1385, 0.6329, 0.8701], ["O", 0.5453, 0.7404, 0.9584], ["O", 0.3755, 0.6885, 0.9024], ["Ba", 0.0267, 0.5275, 0.9247], ["O", 0.5069, 0.4542, 0.7669], ["Nb", 0.9522, 0.56, 0.8215], ["O", 0.7356, 0.3642, 0.5894], ["Nb", 0.2004, 0.6747, 0.827], ["O", 0.8389, 0.9834, 0.8511], ["O", 0.0211, 0.7804, 0.4659], ["O", 0.3804, 0.2684, 0.8237], ["Ba", 0.9439, 0.2663, 0.4766], ["O", 0.6254, 0.3101, 0.4913], ["O", 0.2748, 0.4036, 0.8763], ["O", 0.876, 0.8586, 0.3912]]}, "definitions": "The barrier for holes is the channel's valence edge less the insulator's, and that for electrons is the insulator's conduction edge less the channel's. By our own rule, the glass's valence edge passes over one filled level for every 20 anions, which in oxides usually puts it 0.2 to 0.7 eV under the highest, and with nitrogen can put it further. Its conduction edge passes over up to as many empty levels that are spread over fewer than ten atoms.", "run_times": ["r²SCAN and HSE06 on the channel's crystal in our DFT code (8 atoms): 44 s on 16 vCPUs (Intel Xeon).", "melt, quench and vibrations of the glass with PET-MAD, 6 runs (97 atoms): 1,991 to 2,211 s each on 4 vCPUs (AMD EPYC).", "r²SCAN relaxation of the glass in our DFT code, 6 runs (97 atoms): 237 to 617 s each on 16 vCPUs (AMD EPYC, Intel Xeon).", "levels of the glass in our DFT code, once with HSE06 and twice with dielectric-dependent PBE0, 6 runs (97 atoms): 329 to 655 s each on 16 vCPUs (AMD EPYC, Intel Xeon).", "melt and quench of the insulator on the channel with PET-MAD, 10 runs (226 atoms): 561 to 2,130 s each on 16 vCPUs (AMD EPYC, Intel Xeon).", "r²SCAN relaxation of the stack in our DFT code, 10 runs (226 atoms): 341 to 716 s each on 16 vCPUs (AMD EPYC, Intel Xeon)."]}